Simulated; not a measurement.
{"title": "MeOH replacing H on (*Ge)(*GeH)₂GeH, on Ge(110), with one H on each top Ge atom", "sort": "exchange of an end group", "process": "chemical etching, by neutral molecules or atoms in a vacuum, with no ions, light or solvent", "equation": "(*Ge)(*GeH)₂GeH + MeOH(g) → (*Ge)(*GeH)₂Ge(OCH₃) + H₂(g)", "notation": "A star marks an atom that is bound to the rest of the solid, a dot a dangling bond, and (g) one molecule or atom in the gas.", "surface": "Ge(110), with one H on each top Ge atom.", "molecules": ["MeOH, methanol"], "series": [{"series": "A molecule breaks one of a surface atom's bonds (the proton's relay: none; the surface: Ge(110), with one H on each top Ge atom; the site: 1; the bond: to H; the atom's end groups: H; the atom's bonds to the solid: 3)", "what_changes": "the etchant", "here": "MeOH"}, {"series": "A molecule breaks one of a surface atom's bonds (the etchant: MeOH; the proton's relay: none; the atom's end groups: H; the atom's bonds to the solid: 3; the kind of bond: an end group's)", "what_changes": "the surface and its site", "here": "Ge(110), with one H on each top Ge atom; site 1; (*Ge)(*GeH)₂GeH; bond to H"}], "method": {"slab": "The slab was cut from the bulk crystal, with 5 atomic layers and an H-capped back. The lowest layer and its H are held. For this record DFT relaxed all but the 24 held atoms of the slab's 84 (Ge₆₀H₂₄), in a periodic cell of 12.00 by 11.31 Å at 90° (1.36 nm²) that is 27.5 Å high. The cell's sides and the held atoms' places were set beforehand, with our DFT code, another plane-wave PAW code.", "dft": "Plane-wave PAW DFT in VASP 6.6.1, with a cutoff of 500 eV, a 2×2 mesh of k-points shifted from Γ by 0.5 and 0.5 of a step, Gaussian smearing of 0.01 eV and a dipole correction. Each gas is one molecule in a box, at the same cutoff. The PAW datasets are VASP's C_GW_new, Ge_GW, Ge_d, H_GW and O_GW_new, whose projectors are applied in real space on slabs. Of an element's two, the one with the d shell as valence is for its atoms in the bonds that the search named, those that leave, those bound to N, O or F before the step, and a gas's. Structures were converged on r²SCAN+rVV10's own forces, to 0.03 eV/Å unless a doubt says otherwise, by our optimiser, in which a learned potential only chooses the next point. Each energy is then a single point from a fresh start, with its total moment held at a whole number. Where a closed shell on a slab had orbitals that polarise easily, or a narrow gap, a start with opposed moments was tried too, and a triplet if that won, if the gap was narrow or, in r²SCAN+rVV10, if one atom had filled and empty levels close together. A molecule with a small gap was tried at other total moments. Other methods began from r²SCAN+rVV10's moments, and on a slab kept an open shell's total. The lowest state is given, and that search can miss a lower one. The values in HSE06-D3(BJ), rev-vdW-DF2 and RPBE are such single points on r²SCAN+rVV10's structures, and not those methods' own minima or saddles. RPBE has no dispersion term, so can put a state that dispersion binds, as it does a large adsorbed molecule, far too high. Short launches in RPBE start each run, seed its spins, and print the charges of r²SCAN+rVV10's orbitals, which they then hold still. Their energies and forces, of which VASP can warn, aren't used. HSE06's exact exchange is on VASP's coarser grid (PRECFOCK = Fast), which by an estimate puts about 1% of such cases off by 0.02 to 0.05 eV, or over 10% of a small value.", "search": "Paths were searched with the potential PET-MAD (PET-MAD-S 1.6, learned from r²SCAN without spin), with D3(BJ) added. From 1 choice of reacting atoms it relaxed 112 poses with the bonds half made, tried to climb from 16 of them to saddles, and drove the bonds from 10 other starts, and found 26 paths, repeats included. 5 of the lowest paths were then tried in DFT. The record gives one that runs downhill from the gas if there is one, and otherwise the lowest, preferring those without side reactions. Each saddle has a negative curvature in DFT, and was followed down on both sides. A lower path, or another reaction altogether, may exist. Any barrier between the gas and the path's start wasn't searched for in DFT. Beside those counts, a second search from 36 new starts, with another learned potential, offered DFT two further paths. The path that is given came from it. The lowest product was also sought by a second search, from new starts.", "clusters": "A value “on a cluster” is the slab's in HSE06-D3(BJ), plus the named method's less HSE06-D3(BJ)'s on CH14Ge4O, which is cut from each structure around the reacting atoms, with H on its 7 cut bonds. A gas is its own cluster. Those runs are PySCF's, all-electron and scalar-relativistic (X2C), with density fitting and no counterpoise correction. The functionals are in x2c-TZVPPall with added diffuse functions, and the VV10 and rVV10 terms are evaluated on densities that were converged without them. CCSD(T) is on restricted Hartree–Fock orbitals in x2c-TZVPPall, with a frozen core, and without the empty natural orbitals that MP2 and HSE06 hardly fill. MP2 adds those orbitals and the step to x2c-QZVPPall with diffuse functions, without extrapolating. Whatever the cluster leaves out, such as most of a molecule's binding by dispersion, stays the hybrid's. As a test of the cut, the change from r²SCAN+rVV10 to HSE06-D3(BJ) in the barrier differs by 0.01 eV between cluster and slab, or 1% of that value. In six steps of deposition, ωB97M-V's values on a cluster lay a mean 0.07 eV (6%) from its values on the whole slab in our DFT code, mostly binding more, and 0.19 eV (25%) for one adsorption.", "zero_point_terms": "They are harmonic, from the vibrations of 13 atoms at and around the reacting bonds, with all the others held. DFT's are from central differences of 0.03 Å, which soften the turning of an X–H, so that a free H₂'s or HF's reads up to about 200i cm⁻¹. "}, "known_errors": ["Where 17 saddles from the same search were set against experiments, mostly for small molecules on silicon and metals, r²SCAN+rVV10's energy from the gas was off by 0.38 eV on average (70% of their mean size), and too low in 16. Against seven measured activation energies of eliminations from silanes, halodisilanes and germanes in the gas, r²SCAN+rVV10 with zero-point terms was off by 0.18 eV on average (8%), and missed our mark on the changes between like reactions (0.28 eV off, or about 100% of their mean size). On those molecules ωB97M-V (7%) and CCSD(T) (5%) met our marks. The highest step of one atom's removal didn't predict the measured activation energies of eight whole etches of Si and SiO₂, and missed our mark. Three of those, all by halogens or their atoms, had a stage for which no path to a stable product was found, and the other five were off by 0.8 eV on average (about 80%). These checks, and any counts of repeated searches, are from calculations in our DFT code, another code. The quickest 26 of 28 steps that were searched afresh in both codes had the same sort of outcome, though in one a search found only a part of the path. Their r²SCAN+rVV10 barriers and other energies differed by a mean 0.018 eV (under 2%), and by at most 0.05 eV but for two reaction energies (0.13 and 0.28 eV), whose searches probably found different products. The other 2 weren't compared.", "In a random 44 steps with a whole barrier, a harder search from another seed moved that by a mean 0.04 eV (3%), and lowered no highest saddle by over 0.05 eV, but in two it found only a barrier 0.3 or 0.5 eV (5 or 48%) higher. Of eight with a partial or stray path, it lowered one by 1.05 eV (75% of those barriers' mean). Of 11 with no barrier, it gave a saddle in one. ", "Energies are electronic ones, extrapolated to no smearing, with no zero-point, thermal or entropy terms and no spin–orbit coupling. They hold for this slab and coverage, and the slab's size wasn't varied for this case."], "reacting_bonds": {"mechanism_searched": "The reacting Ge atom gains OCH₃, and the H atom from which it parts gains H.", "site_and_mechanism": "directly", "bonds_to_form": ["Ge49–O86", "H73–H90"], "bonds_to_break": ["O86–H90", "Ge49–H73"]}, "outcome": "One saddle was found on the path.", "values": [{"quantity": "barrier", "definition": "The energy of the saddle less that of the path's start.", "eV": {"r²SCAN+rVV10": 1.71, "CCSD(T) on a cluster": 2.02, "HSE06-D3(BJ)": 1.81, "rev-vdW-DF2": 1.59, "RPBE": 1.89, "ωB97M-V on a cluster": 1.94}, "agreement": "The slab's 3 methods with dispersion span 0.22 eV, or 13% of r²SCAN+rVV10's value.", "zero_point_term_to_add_eV": {"r²SCAN+rVV10": -0.14}}, {"quantity": "saddle's energy from the gas", "definition": "The energy of the saddle less that of the reactants apart. It's negative where the saddle lies below the gas's level.", "eV": {"r²SCAN+rVV10": 1.48, "CCSD(T) on a cluster": 1.81, "HSE06-D3(BJ)": 1.6, "rev-vdW-DF2": 1.37, "RPBE": 1.98, "ωB97M-V on a cluster": 1.72}, "agreement": "The slab's 3 methods with dispersion agree on the sign, and span 0.23 eV, or 16% of r²SCAN+rVV10's value. RPBE, without dispersion, has the same sign as r²SCAN+rVV10.", "zero_point_term_to_add_eV": {"r²SCAN+rVV10": -0.12}}, {"quantity": "reverse barrier", "definition": "The energy of the saddle less that of the path's end.", "eV": {"r²SCAN+rVV10": 1.67, "CCSD(T) on a cluster": 1.97, "HSE06-D3(BJ)": 1.68, "rev-vdW-DF2": 1.64, "RPBE": 1.82, "ωB97M-V on a cluster": 1.85}, "agreement": "The slab's 3 methods with dispersion span 0.04 eV, or 2% of r²SCAN+rVV10's value.", "zero_point_term_to_add_eV": {"r²SCAN+rVV10": 0.04}}, {"quantity": "largest rise", "definition": "Each method's own largest rise from one state to a later one, between the reactants and the products, among the states that it calculated. In r²SCAN+rVV10 it's from the path's start to the saddle.", "eV": {"r²SCAN+rVV10": 1.71, "CCSD(T) on a cluster": 2.02, "HSE06-D3(BJ)": 1.81, "rev-vdW-DF2": 1.59, "RPBE": 1.98, "ωB97M-V on a cluster": 1.94}, "agreement": "The slab's 3 methods with dispersion span 0.22 eV, or 13% of r²SCAN+rVV10's value.", "zero_point_term_to_add_eV": {"r²SCAN+rVV10": -0.14}}, {"quantity": "adsorption energy", "definition": "The energy of the path's start less that of the reactants apart. It's negative where the gas binds, before it reacts. Only places near the reacting sites were searched.", "eV": {"r²SCAN+rVV10": -0.23, "CCSD(T) on a cluster": -0.21, "HSE06-D3(BJ)": -0.21, "rev-vdW-DF2": -0.22, "RPBE": 0.08, "ωB97M-V on a cluster": -0.22}, "agreement": "The slab's 3 methods with dispersion agree on the sign, and span 0.02 eV, or 9% of r²SCAN+rVV10's value. RPBE, without dispersion, has the opposite sign to r²SCAN+rVV10.", "zero_point_term_to_add_eV": {"r²SCAN+rVV10": 0.02}}, {"quantity": "reaction energy", "definition": "The energy of the products apart less that of the reactants apart. It's negative where the step releases energy. The surface after was relaxed from this path's end, and may not be in its lowest form.", "eV": {"r²SCAN+rVV10": -0.16, "CCSD(T) on a cluster": -0.1, "HSE06-D3(BJ)": -0.02, "rev-vdW-DF2": -0.23, "RPBE": 0.14, "ωB97M-V on a cluster": -0.08}, "agreement": "The slab's 3 methods with dispersion agree on the sign, and span 0.21 eV, or 131% of r²SCAN+rVV10's value. RPBE, without dispersion, has the opposite sign to r²SCAN+rVV10.", "zero_point_term_to_add_eV": {"r²SCAN+rVV10": -0.19}}, {"quantity": "reaction energy before anything leaves", "definition": "The energy of the path's end less that of the reactants apart.", "eV": {"r²SCAN+rVV10": -0.19, "CCSD(T) on a cluster": -0.15, "HSE06-D3(BJ)": -0.08, "rev-vdW-DF2": -0.27, "RPBE": 0.16, "ωB97M-V on a cluster": -0.13}, "agreement": "The slab's 3 methods with dispersion agree on the sign, and span 0.19 eV, or 100% of r²SCAN+rVV10's value. RPBE, without dispersion, has the opposite sign to r²SCAN+rVV10.", "zero_point_term_to_add_eV": {"r²SCAN+rVV10": -0.16}}, {"quantity": "desorption energy of what leaves", "definition": "The energy of the products apart less that of the path's end. It includes the surface's relaxation afterwards, and no barrier to it was searched for.", "eV": {"r²SCAN+rVV10": 0.03, "CCSD(T) on a cluster": 0.06, "HSE06-D3(BJ)": 0.06, "rev-vdW-DF2": 0.04, "RPBE": -0.02, "ωB97M-V on a cluster": 0.05}, "agreement": "The slab's 3 methods with dispersion agree on the sign, and span 0.03 eV.", "zero_point_term_to_add_eV": {"r²SCAN+rVV10": -0.03}}], "rate_constants": {"about": "log₁₀ of rates in s⁻¹ over one saddle at one site, by harmonic transition-state theory. Each takes its method's energies, and r²SCAN+rVV10's quantum vibrations of the atoms that the zero-point terms cover, with those under 50 cm⁻¹ raised to that. The spread is that of the methods with dispersion. It isn't the whole error, since tunnelling, other paths, anharmonic motion and the other atoms' entropy are left out. None is given where a barrier is too low for the theory, or from a molecule that the method binds by under 3kT. They haven't been checked against measurements, and aren't rates of growth or etching.", "tables": [{"of": "From the gas over the saddle. It's for a free site and an ideal gas at 1 Torr, and holds while adsorbed molecules mostly desorb again. None is given where they would mostly fill the site.", "rates": [{"celsius": 25, "log10_per_second": {"r²SCAN+rVV10": -21.4, "CCSD(T) on a cluster": -27.0, "HSE06-D3(BJ)": -23.3, "rev-vdW-DF2": -19.5, "RPBE": -29.8, "ωB97M-V on a cluster": -25.5}, "spread_in_decades": 7.5}, {"celsius": 250, "log10_per_second": {"r²SCAN+rVV10": -11.2, "CCSD(T) on a cluster": -14.4, "HSE06-D3(BJ)": -12.3, "rev-vdW-DF2": -10.1, "RPBE": -16.0, "ωB97M-V on a cluster": -13.5}, "spread_in_decades": 4.3}, {"celsius": 600, "log10_per_second": {"r²SCAN+rVV10": -5.6, "CCSD(T) on a cluster": -7.5, "HSE06-D3(BJ)": -6.3, "rev-vdW-DF2": -5.0, "RPBE": -8.5, "ωB97M-V on a cluster": -7.0}, "spread_in_decades": 2.5}]}, {"of": "From the path's start over the saddle. The molecule can desorb instead, so this doesn't rank gases by how readily they react.", "rates": [{"celsius": 25, "log10_per_second": {"r²SCAN+rVV10": -15.0, "CCSD(T) on a cluster": -20.1, "HSE06-D3(BJ)": -16.6, "rev-vdW-DF2": -12.8, "RPBE": null, "ωB97M-V on a cluster": -18.9}, "spread_in_decades": 7.3}, {"celsius": 250, "log10_per_second": {"r²SCAN+rVV10": -3.6, "CCSD(T) on a cluster": -6.5, "HSE06-D3(BJ)": -4.5, "rev-vdW-DF2": -2.4, "RPBE": null, "ωB97M-V on a cluster": -5.8}, "spread_in_decades": 4.1}]}]}, "notes": ["A separate search over sites and conformers found no product of this equation alone that lies more than 0.05 eV below this path's."], "states": {"about": "All of these are r²SCAN+rVV10's, unless a key names another method. An atom's number is its place in the cell, and a bonded neighbour is any atom within about 1.3 times the sum of the covalent radii, which at a saddle can be a mere contact. Energies count from the surface before the step, with any arriving gas far away. An imaginary wavenumber is from DFT's curvature along a direction that the optimiser's model gave, so its size is roughly a lower limit. Stiff vibrations are the harmonic ones above 1300 cm⁻¹, of the atoms around the reacting bonds alone. A slab's gap and edges are those of the whole thin slab at its k-points, surface states and underside included, so they aren't the material's own. Those points omit Γ, so they can overstate even the slab's gap, and serve only to compare states. Where a molecule has no bound empty level, its LUMO is a state of its box. The dipole is the whole cell's, and is positive where its positive end is on top. Bader's charges are left out where their basins were doubtful, and on a slab with covalent bonds between like atoms, where their signs can mislead. Hirshfeld's are on another scale, and are usually several times smaller. ", "in_order": [{"state": "the surface before the step", "is": "a minimum", "lengths_Å": {"Ge49–H73": 1.54}, "stiff_vibrations_per_cm": [2040, 2063, 2066], "bonded_neighbours_Å": {"Ge49": "H73 1.54, Ge57 2.43, Ge55 2.43, Ge45 2.44", "H73": "Ge49 1.54"}, "hirshfeld_charges_e": {"Ge49": 0.06, "H73": -0.06}, "gap_eV": {"r²SCAN+rVV10": 2.13, "HSE06-D3(BJ)": 2.47}, "band_edges_from_the_vacuum_eV": {"r²SCAN+rVV10": {"highest_filled": -4.97, "lowest_empty": -2.84}, "HSE06-D3(BJ)": {"highest_filled": -5.15, "lowest_empty": -2.68}}, "dipole_e_Å": -0.01}, {"state": "the arriving gas", "is": "a molecule of CH₄O", "lengths_Å": {"O86–H90": 0.96}, "stiff_vibrations_per_cm": [1369, 1464, 1487, 1501, 2985, 3039, 3116, 3801], "bonded_neighbours_Å": {"O86": "H90 0.96, C85 1.42", "H90": "O86 0.96"}, "hirshfeld_charges_e": {"O86": -0.24, "H90": 0.16}, "homo_lumo_gap_eV": {"r²SCAN+rVV10": 6.37, "HSE06-D3(BJ)": 7.04}}, {"state": "the path's start", "is": "a minimum", "energy_eV": -0.23, "lengths_Å": {"Ge49–O86": 3.62, "H73–H90": 2.15, "O86–H90": 0.96, "Ge49–H73": 1.55}, "bonded_neighbours_Å": {"Ge49": "H73 1.55, Ge55 2.43, Ge57 2.43, Ge45 2.43", "H73": "Ge49 1.55", "O86": "H90 0.96, C85 1.42", "H90": "O86 0.96"}, "hirshfeld_charges_e": {"Ge49": 0.06, "H73": -0.06, "O86": -0.21, "H90": 0.14}, "gap_eV": {"r²SCAN+rVV10": 2.13, "HSE06-D3(BJ)": 2.47}, "dipole_e_Å": 0.04}, {"state": "the saddle", "is": "a saddle", "energy_eV": 1.48, "lengths_Å": {"Ge49–O86": 2.08, "H73–H90": 1.05, "O86–H90": 1.18, "Ge49–H73": 1.97}, "angles_deg": {"H90–O86–Ge49": 72, "H73–Ge49–O86": 63, "O86–H90–H73": 146, "Ge49–H73–H90": 79}, "imaginary_wavenumber_per_cm": 1188, "bonded_neighbours_Å": {"Ge49": "O86 2.08, Ge55 2.44, Ge45 2.45, Ge57 2.47", "H73": "none", "O86": "H90 1.18, C85 1.43, Ge49 2.08", "H90": "O86 1.18"}, "hirshfeld_charges_e": {"Ge49": 0.16, "H73": -0.11, "O86": -0.16, "H90": 0.04}, "gap_eV": {"r²SCAN+rVV10": 2.03, "HSE06-D3(BJ)": 2.38}, "dipole_e_Å": 0.19}, {"state": "the path's end", "is": "a minimum", "energy_eV": -0.19, "lengths_Å": {"Ge49–O86": 1.81, "H73–H90": 0.75, "O86–H90": 3.35, "Ge49–H73": 5.28}, "bonded_neighbours_Å": {"Ge49": "O86 1.81, Ge45 2.43, Ge55 2.44, Ge57 2.45", "H73": "H90 0.75", "O86": "C85 1.42, Ge49 1.81", "H90": "H73 0.75"}, "hirshfeld_charges_e": {"Ge49": 0.16, "H73": 0.0, "O86": -0.23, "H90": -0.01}, "gap_eV": {"r²SCAN+rVV10": 2.14, "HSE06-D3(BJ)": 2.48}, "dipole_e_Å": 0.08}, {"state": "the surface after the step", "is": "a minimum", "lengths_Å": {"Ge49–O86": 1.81}, "stiff_vibrations_per_cm": [1456, 1479, 1479, 2058, 2062, 2954, 3009, 3071], "bonded_neighbours_Å": {"Ge49": "O86 1.81, Ge45 2.43, Ge57 2.45, Ge55 2.45", "O86": "C85 1.42, Ge49 1.81"}, "hirshfeld_charges_e": {"Ge49": 0.16, "O86": -0.23}, "gap_eV": {"r²SCAN+rVV10": 2.14, "HSE06-D3(BJ)": 2.48}, "band_edges_from_the_vacuum_eV": {"r²SCAN+rVV10": {"highest_filled": -4.85, "lowest_empty": -2.71}, "HSE06-D3(BJ)": {"highest_filled": -5.02, "lowest_empty": -2.54}}, "dipole_e_Å": 0.08}, {"state": "the leaving gas", "is": "a molecule of H₂", "lengths_Å": {"H73–H90": 0.74}, "stiff_vibrations_per_cm": [4382], "bonded_neighbours_Å": {"H73": "H90 0.74", "H90": "H73 0.74"}, "hirshfeld_charges_e": {"H73": 0.0, "H90": 0.0}, "homo_lumo_gap_eV": {"r²SCAN+rVV10": 10.87, "HSE06-D3(BJ)": 11.46}}]}, "structures": {"about": "Positions in Å of the reacting groups and the atoms that hold them, with the vacuum along +z. The minima and saddles are r²SCAN+rVV10's. The slab is periodic in its plane, so two bonded atoms may be printed a cell apart.", "the path's start": "Ge45 6.00 -0.01 13.22; Ge49 6.00 1.42 15.19; Ge55 4.00 2.80 15.21; Ge57 8.00 2.80 15.24; H73 5.96 0.48 16.42; C85 6.93 2.09 18.87; O86 7.96 1.35 18.24; H87 6.16 2.43 18.15; H88 6.44 1.52 19.67; H89 7.40 2.98 19.30; H90 7.57 0.57 17.84", "the saddle": "Ge45 6.00 -0.03 13.23; Ge49 5.94 1.42 15.20; Ge55 3.96 2.85 15.22; Ge57 7.98 2.83 15.19; H73 4.74 0.11 16.05; C85 6.84 1.13 18.11; O86 6.67 0.43 16.88; H87 5.93 1.68 18.38; H88 7.08 0.41 18.89; H89 7.67 1.84 18.01; H90 5.57 0.05 16.68", "the path's end": "Ge45 5.99 -0.02 13.19; Ge49 5.99 1.42 15.14; Ge55 3.98 2.81 15.22; Ge57 8.00 2.81 15.22; H73 3.08 -0.46 19.13; C85 6.31 0.67 17.79; O86 5.99 0.20 16.49; H87 5.61 1.45 18.13; H88 6.24 -0.18 18.47; H89 7.33 1.08 17.84; H90 3.44 -0.61 18.50"}, "run_times": ["search for the step's paths with the learned potential PET-MAD and D3(BJ) (90 atoms): 921 s on 16 vCPUs (AMD EPYC).", "starts for a second search with the learned potential PET-MAD and D3(BJ) (90 atoms): 227 s on 8 vCPUs (AMD EPYC).", "searches for saddles and their ends with a learned potential, and not DFT (90 atoms): 48 s on one shared H100.", "single points on a second search's paths with the learned potential PET-MAD and D3(BJ) (90 atoms): 42 s on 4 vCPUs (AMD EPYC).", "search for the lowest product with the learned potential PET-MAD and D3(BJ) (90 atoms): 163 s on 16 vCPUs (Intel Xeon).", "first guesses at the step's saddles with the learned potential PET-MAD and D3(BJ) (90 atoms): 369 s on 16 vCPUs (AMD EPYC).", "relaxations with a learned potential, and not DFT (88 atoms): 28 s on one shared H100.", "checks of the proposed structures with the learned potential PET-MAD and D3(BJ) (90 atoms): 22 s on 8 vCPUs (AMD EPYC).", "single points of a molecule or a capped cluster in HSE06-D3(BJ), ωB97M-V, r²SCAN+rVV10, in a triple-zeta basis, in PySCF, 7 runs (2 to 20 atoms): 6 to 165 s each on 8 vCPUs (AMD EPYC).", "CCSD(T) of a molecule or a capped cluster in a triple-zeta basis, with MP2 in a quadruple-zeta one, in PySCF, 5 runs (14 to 20 atoms): 302 to 1,479 s each on 16 vCPUs (AMD EPYC).", "CCSD(T) of a molecule or a capped cluster in a triple-zeta basis, with MP2 in a quadruple-zeta one, in PySCF, 2 runs (2 to 6 atoms): 5 to 15 s each on 8 vCPUs (AMD EPYC)."]}